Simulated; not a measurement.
{"formula": "LaCuSnSe2S", "space_group": "Cmcm", "property": "spin–orbit splittings at the band edges", "method": {"name": "r²SCAN with spin–orbit coupling", "program": "dft", "known_error": "In our tests on 11 semiconductors with no atom heavier than tellurium, r²SCAN's split-off energies were typically 5% under the measured ones (in Carrier and Wei, arXiv:cond-mat/0403409), while its gaps are usually too narrow, and its spin splittings have had only one test against measurement (Sakano et al., arXiv:1205.3005)."}, "notes": ["The bands, and so the gap, were made self-consistent with spin–orbit coupling, with no atom moved.", "The crystal has an inversion, which with time reversal keeps every level twofold, so no band's spins are split.", "Coordinates of k are in the reciprocal axes of the conventional cell.", "The remaining notes are on the crystal's structure and ground state.", "r²SCAN puts Cu's and Ag's filled d levels too high, so such a compound's gap is typically 0.6 to 1.1 eV too narrow, and can close."], "values": {"r²SCAN_gap_without_the_coupling_eV": 1.35, "r²SCAN_gap_with_the_coupling_eV": 1.34, "valence_top_at": "Γ", "conduction_bottom_at": "zone-boundary point k = (0, 1, 0)", "valence_spin_splitting_meV": 0, "valence_spin_splitting_coefficient_α_eV_Å": 0, "conduction_spin_splitting_meV": 0, "conduction_spin_splitting_coefficient_α_eV_Å": 0}, "structure": {"cell": {"a": 4.076, "b": 13.313, "c": 10.915}, "sites": [["La", "4a", 0, 0, 0], ["Cu", "4c", 0, 0.4748, 0.25], ["Sn", "4c", 0, 0.7529, 0.25], ["Se", "8f", 0, 0.3504, 0.0823], ["S", "4c", 0, 0.0709, 0.25]], "relaxed_in": "r²SCAN", "starting_structure": "a calculated one from the Open Quantum Materials Database"}, "ground_state": {"method": "r²SCAN", "program": "dft", "energy_above_hull_meV_per_atom": 120, "magnetic_order": "none"}, "notes_on_the_results": {"notes": ["Without the coupling, neither edge is a threefold level that lies clear of the other bands, so no split-off energy is given."]}, "run_times": {"this_property": ["r²SCAN+SOC single point with band energies (12 atoms, 48 k-points, with a search for the band edges over many further k-points): 21 s on 16 vCPUs (AMD EPYC)."]}}